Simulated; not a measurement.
{"formula": "Sc4SbTe3", "space_group": "Cmmm", "property": "optical response and colour of a metal", "method": {"name": "r²SCAN+rVV10", "program": "dft", "known_error": "In our tests on 21 metals, its reflectance near 633 nm missed the measured one by 4 percentage points in the median, but by 19 to 28 in copper, TiN and AuAl₂, and in an earlier test by 38 in VN."}, "notes": ["The spectrum is that of independent particles, without local fields or spin–orbit coupling. The free electrons' damping isn't calculated, but taken as 0.1 eV. The transitions between bands are smeared by 0.1 eV, and their lifetimes, which would smooth peaks and dips, are left out.", "A reflectance is a flat surface's at normal incidence, and the colour is that of its mirror reflection in daylight. They and ε are means over polarisations. The film is free-standing and has that mean ε, and the sunlight is AM1.5G. The sphere is far smaller than the wavelength, and a value for a range is a mean over photon energy.", "The lowest plasmon is taken as the first energy at which ε₁ rises through zero with an ε₂ under 2, or under 5 if that zero is sharp. The strongest peak of energy loss can lie far higher. Over 8 eV ε₁ often grazes zero, so the plasmon can be many eV wide, and another zero could have counted. Its energy hasn't been tested against measurement."], "structure": {"cell": {"a": 8.308, "b": 11.735, "c": 4.137}, "sites": [["Sc", "4g", 0.2606, 0, 0], ["Sc", "4j", 0, 0.2563, 0.5], ["Sb", "2c", 0.5, 0, 0.5], ["Te", "2d", 0, 0, 0.5], ["Te", "4e", 0.25, 0.25, 0]], "relaxed_in": "r²SCAN+rVV10", "starting_structure": "a calculated one from the Alexandria database"}, "values": {"unscreened_plasma_energy_of_free_electrons_eV": 3.99, "least_unscreened_plasma_energy_over_polarisations_eV": 3.74, "polarisation_of_plasmon_and_onset": "along c", "lowest_plasmon_eV": 16.85, "interband_onset_eV": null, "reflectance_percent": {"450 nm": 30, "550 nm": 26, "633 nm": 26, "650 nm": 26}, "permittivity_at_633_nm": {"ε1": 3.9, "ε2": 5.7}, "interband_ε2": {"0.5 eV": 22, "0.75 eV": 6.5, "1 eV": 4.0, "1.25 eV": 4.0, "1.5 eV": 4.0, "2 eV": 5.6, "3 eV": 7.1, "5 eV": 8.2}, "colour_CIELAB": {"L*": 58, "a*": 1, "b*": -5, "C*": 6}, "sunlight_absorbed_by_an_opaque_piece_percent": 57, "daylight_through_a_10_nm_film_percent": 56, "width_of_hyperbolic_range_eV": 0.0, "absorption_of_a_small_sphere_in_water_um2_per_um3": {"400 to 700 nm": 15, "700 to 1350 nm": 18}, "mean_interband_ε2_from_800_to_2500_nm": 6.1}, "ground_state": {"method": "r²SCAN+rVV10", "program": "dft", "energy_above_hull_meV_per_atom": 49, "magnetic_order": "none"}, "notes_on_the_results": {"notes": ["The free electrons' plasma energy is 3.99 eV (3.7 along a, 4.0 along b and 4.3 along c). The plasmon is given for light polarised along c, where the crystal conducts best. That polarisation's ε₁ first rises through zero at 1.47 eV, but with an ε₂ of 4.3 that is too damped to count as a plasmon. With such a loss a zero counts only if its width is under a fifth of its energy, and this one's width is 0.51 eV. The lowest zero that is sharp, or has little loss, is the plasmon at 16.85 eV.", "Up to 8 eV, the mean ε₂ of the transitions between bands has local peaks of 11 at 4.1 eV and 8.6 at 6.8 eV. For light polarised along c, the ε₂ of the transitions between bands is already over 1 at 0.3 eV, the lowest energy that is looked at, so no onset is given. A clear window, in which it stays under 1 just above the plasmon, is looked for only where the plasmon lies under 5 eV.", "Between 0.5 and 5 eV, a small sphere of it in water absorbs with its most prominent peak at 1.33 eV, where its cross-section for each volume is 31 μm² per μm³ and ε is −2.8 + 4.3i for the polarisation that absorbs most. By 5 eV that cross-section has risen further, to 56. The sphere's plasmon needs ε₁ near −3.5 and a small ε₂.", "From 4.76 eV to 5.30 eV, ε₁ is negative for one polarisation and positive for another. But to count as hyperbolic it has to be larger in size than ε₂ in both, and no such range is 0.05 eV wide. Within that stretch it comes nearest at 4.91 eV, where ε is 0.56 + 9.0i along a, −0.11 + 9.0i along b and −0.49 + 8.5i along c."]}, "run_times": {"this_property": ["r²SCAN+rVV10 single point with independent-particle optics (8 atoms, 324 k-points, 77 empty bands): 48 min on 4 vCPUs (AMD EPYC)."]}}